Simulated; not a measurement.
{"formula": "NaCd2ScCl8", "space_group": "P2/m", "property": "electric field gradients and quadrupole couplings", "method": {"name": "r²SCAN+rVV10", "program": "dft", "known_error": "In our tests on 74 crystals, 83 quadrupole couplings of various elements lay typically 10% from the measured ones, and within 25% four times in five, though small ones can be far off."}, "notes": ["The gradients are for atoms at rest. Vzz is the tensor's principal value of largest size. A coupling is the size of eQVzz/h, for the isotope's tabulated quadrupole moment Q (Stone, IAEA, INDC(NDS)-0833, 2021). A site's number counts its element's sites in the structure's order.", "The remaining notes are on the crystal's structure and ground state.", "The gap of a halide in r²SCAN+rVV10 is typically 25 to 35% too narrow, by our tests."], "caution": "Some of these results are doubtful; see the notes after them.", "values": {"sites": {"Na": {"Vzz_1e21_V_per_m2": -0.38, "asymmetry": 0.97, "isotope": "23Na", "quadrupole_coupling_size_MHz": 0.956, "highest_NQR_line_MHz": 0.548}, "Cd": {"Vzz_1e21_V_per_m2": 2.76, "asymmetry": 0.79}, "Sc": {"Vzz_1e21_V_per_m2": 2.54, "asymmetry": 0.06, "isotope": "45Sc", "quadrupole_coupling_size_MHz": 13.5, "highest_NQR_line_MHz": 2.89}, "Cl1": {"Vzz_1e21_V_per_m2": -9.63, "asymmetry": 0.61, "Vzz_axis": "at 88° to its shortest bond (to Cd)", "isotope": "35Cl", "quadrupole_coupling_size_MHz": 19.0, "highest_NQR_line_MHz": 10.1}, "Cl2": {"Vzz_1e21_V_per_m2": -10.2, "asymmetry": 0.52, "Vzz_axis": "at 81° to its shortest bond (to Sc)", "isotope": "35Cl", "quadrupole_coupling_size_MHz": 20.1, "highest_NQR_line_MHz": 10.5}, "Cl3": {"Vzz_1e21_V_per_m2": 8.61, "asymmetry": 0.52, "Vzz_axis": "at 25° to its shortest bond (to Sc)", "isotope": "35Cl", "quadrupole_coupling_size_MHz": 17.0, "highest_NQR_line_MHz": 8.88}}}, "structure": {"cell": {"a": 5.911, "b": 7.814, "c": 6.267, "beta": 90.03}, "sites": [["Na", "1a", 0, 0, 0], ["Cd", "2l", 0.5, 0.245, 0.5], ["Sc", "1b", 0, 0.5, 0], ["Cl", "2m", 0.2629, 0, 0.3453], ["Cl", "2n", 0.2535, 0.5, 0.3319], ["Cl", "4o", 0.2366, 0.2727, 0.8419]], "relaxed_in": "r²SCAN+rVV10", "starting_structure": "a calculated one from the Alexandria database"}, "ground_state": {"method": "r²SCAN+rVV10", "program": "dft", "energy_above_hull_meV_per_atom": 26, "magnetic_order": "none"}, "notes_on_the_results": {"notes": ["By Löwdin's projections, Cl1's p orbital along the axis of Vzz holds 1.98 electrons, and the two across it 1.86 each on average; Cl2's p orbital along the axis of Vzz holds 1.94 electrons, and the two across it 1.83 each on average; Cl3's p orbital along the axis of Vzz holds 1.79 electrons, and the two across it 1.90 each on average. These counts move charge from anions to cations, so they compare only between sites with like neighbours, and to about 0.03 electron. In our tests an imbalance of under 0.2 electron followed the gradient poorly.", "Where the asymmetry is near 1, Vzz's sign and axis say little."]}, "run_times": {"this_property": ["r²SCAN+rVV10 single point with electric field gradients (12 atoms, 144 k-points): 13 s on 16 vCPUs (Intel Xeon).", "r²SCAN+rVV10 single point (12 atoms, 144 k-points): 20 s on 16 vCPUs (Intel Xeon).", "Together these used 8.8 vCPU-minutes."]}}